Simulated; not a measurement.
{"formula": "Fe2RhGe", "space_group": "F-43m", "property": "relaxed structure and formation energy", "method": {"name": "r²SCAN", "program": "dft", "known_error": "On magnetic metals in our tests, it missed measured formation enthalpies by 0.08 eV per atom and volumes by 2% on average. Its competing phases and elements may have used any of our builds. Put on one zero, their energies agreed within 0.13 meV per atom in nine of ten, but about one magnetic run in fifty ended in another state."}, "notes": ["A learned potential took the relaxation's first steps, and DFT finished it. No distortion of lower symmetry was looked for, except any that an order of spins or orbitals brings, so the crystal may be unstable against one.", "The hull is built from a list of measured and predicted phases of these elements, in the same method. Most of those were relaxed by a learned potential and then loosely by DFT, which in a few left the potential's cell as it was.", "In our tests the cohesive energies of 22 transition metals missed by 0.4 eV per atom on average, and a compound carries its elements' errors in proportion.", "The states at the Fermi level are averaged over about 0.1 eV.", "A label such as Fe1 counts that element's sites, in the structure's order.", "The formation energy is relative to ferromagnetic bcc Fe, fcc Rh and diamond Ge.", "Our list of phases has no other structure of this formula, so none was compared.", "r²SCAN puts the magnetic metals Cr, Fe and Co too low in energy beside many of their compounds, so one that has been made can seem unstable, most of all where that element is among its competing phases. In our tests, the formation energies of CoSb, Co₂P, Zr₂Co, HfCo₂, FeGe, FeSi and Cr₃Si lay about 0.1 to 0.2 eV per atom above measured ones, but those of Pt's alloys with Cr or Fe (CrPt₃, FePt, FePt₃ and Fe₃Pt) lay about as far below.", "r²SCAN can give a metal moments that are too large, or that the real one lacks, and can choose the wrong order."], "structure": {"cell": {"a": 5.879}, "sites": [["Fe", "4a", 0, 0, 0], ["Fe", "4c", 0.25, 0.25, 0.25], ["Rh", "4b", 0.5, 0.5, 0.5], ["Ge", "4d", 0.75, 0.75, 0.75]], "relaxed_in": "r²SCAN", "before_relaxation": {"source": "a calculated one from the Open Quantum Materials Database", "space_group": "F-43m", "cell": {"a": 5.902}, "sites": [["Fe", "4a", 0, 0, 0], ["Fe", "4c", 0.25, 0.25, 0.25], ["Rh", "4b", 0.5, 0.5, 0.5], ["Ge", "4d", 0.75, 0.75, 0.75]]}}, "values": {"formation_energy_eV_per_atom": -0.219, "energy_above_hull_meV_per_atom": 62, "cohesive_energy_eV_per_atom": 4.88, "band_gap_eV": 0.0, "states_at_fermi_level_per_eV_per_atom": 0.56, "unenhanced_sommerfeld_coefficient_mJ_per_K2_per_mol_of_atoms": 1.31, "density_g_per_cm3": 9.39, "volume_Å3_per_atom": 12.7, "magnetic_order": "ferromagnetic", "kind_of_order_is_decided_in_this_method": true, "net_moment_μB_per_formula_unit": 5.43, "dimensions_of_bonding": 3, "is_polar": false, "nearest_neighbours_Å": {"Fe–Fe": 2.55, "Fe–Ge": 2.55, "Fe–Rh": 2.55}, "neighbours": {"Fe1": "4 Fe at 2.55 Å, 4 Ge at 2.55 Å and 6 Rh at 2.94 Å", "Fe2": "4 Fe at 2.55 Å, 4 Rh at 2.55 Å and 6 Ge at 2.94 Å", "Rh": "10 Fe (4 at 2.55 and 6 at 2.94 Å) and 4 Ge at 2.55 Å", "Ge": "10 Fe (4 at 2.55 and 6 at 2.94 Å) and 4 Rh at 2.55 Å"}, "lowest_mixture_of_other_formulas": [{"formula": "Fe15Ge", "space_group": "Cmmm", "share_of_atoms": 0.444, "formation_energy_eV_per_atom": -0.034, "structure_is_by_analogy": true}, {"formula": "RhGe", "space_group": "Pnma", "share_of_atoms": 0.444, "formation_energy_eV_per_atom": -0.558, "structure_is_from": "the Materials Project"}, {"formula": "Fe3Rh", "space_group": "P4/mmm", "share_of_atoms": 0.111, "formation_energy_eV_per_atom": -0.165, "structure_is_from": "Alexandria"}], "energy_above_that_mixture_meV_per_atom": 62}, "run_times": {"relaxation_and_ground_state": ["The learned potential PET-OMat, first guess at the structure, which DFT may not use (4 atoms): 8 s on 4 vCPUs (AMD EPYC).", "r²SCAN single point, 14 runs: from 4 s (4 atoms, 1,024 k-points, light settings) to 24 s (8 atoms, 512 k-points, spin-polarised, light settings) on 4 vCPUs (AMD EPYC), summing to 2.6 min.", "r²SCAN single point, 5 runs (16 atoms, spin-polarised): from 12 s (256 k-points, light settings) to 24 s (432 k-points) on 16 vCPUs (AMD EPYC), summing to 85 s.", "r²SCAN relaxation (4 atoms, 9×9×9 k-mesh, spin-polarised, 5 steps): 10 s on 4 vCPUs (AMD EPYC).", "r²SCAN relaxation, 4 runs (spin-polarised): from 12 s (4 atoms, 16×16×16 k-mesh, 6 steps) to 31 s (16 atoms, 200 k-points, 5 steps) on 16 vCPUs (AMD EPYC), summing to 75 s.", "r²SCAN single point (4 atoms, 9×9×9 k-mesh, spin-polarised, light settings): 13 s on 4 vCPUs (AMD EPYC).", "r²SCAN single point with band energies (4 atoms, 16×16×16 k-mesh, bands at 145 k-points, spin-polarised): 29 s on 4 vCPUs (AMD EPYC).", "Together these used 57 vCPU-minutes."]}}